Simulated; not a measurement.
{"subject": "Diffusion of one Ag adatom on Os(0001)", "series": ["Adatoms on Os(0001), in which the adatom changes", "Ag adatoms on metals' close-packed faces, in which the substrate's metal changes"], "substrate": "The cell has Os₆₄ and one adatom, in 10.92 × 10.92 Å at 60°, and is 22.0 Å high. It was cut from the hcp crystal (a = 2.731 Å in r²SCAN+rVV10, and r²SCAN+rVV10's c/a of 1.578), with close-packed rows along x, and its lowest 32 atoms are held. The clean slab was relaxed in each semilocal method, also from one random shake, which found nothing lower by over 0.02 eV. No other reconstruction was tried, whatever the real face does.", "method": {"r²SCAN+rVV10": "Plane-wave PAW in the DFT code, with a cutoff of 570 eV (the middle of a smooth one), 3 × 3 k-points centred on Γ, Gaussian smearing of 0.15 eV extrapolated to zero, and a dipole correction. Sites and saddles were run without spin, unless a test of each found a lower magnetic state. Each site and saddle is converged to 0.03 eV/Å on DFT's own forces, and each saddle's DFT curvature along its path is negative or nearly zero, unless a doubt says otherwise. Forces had an SCF tolerance of 1e-6 eV an atom, which is looser than the default. Each energy had the default, and the program's search for lower electronic states.", "PBEsol": "Converged in the same way at its own lattice constant (-0.1%), with a cutoff of 420 eV. Its points began at r²SCAN+rVV10's, and it had no search of its own for other sites or paths.", "RPBE": "Converged in the same way at its own lattice constant (+1.2%), with a cutoff of 420 eV. Its points began at r²SCAN+rVV10's, and it had no search of its own for other sites or paths.", "search": "The learned potential PET-MAD-S v1.6.0, corrected to this case's 13 r²SCAN+rVV10 points, proposed the structures. From 6 unlike places it found 2 sites and traced 1 path between sites, and 4 exchanges with one surface atom, of which DFT followed the lowest if it came within about 0.6 eV of the hops. Every energy here is DFT's, but which sites a saddle joins, and the stability of each point in other directions, rest on that corrected potential. An exchange that DFT didn't follow can still end far below the adatom's lowest site.", "left_out": "The energies have no zero-point or thermal part, and no spin–orbit coupling. The cell is neutral, and the surface has no defects but those named."}, "known_errors": ["Against 87 measured barriers on flat faces, mostly of metals, r²SCAN+rVV10's median error is 26% (0.08 eV), more often too high than too low, which misses our mark of 20%. Between cases that share an adatom or a substrate and differ by over 0.1 eV, it has the right order in 169 of 186 pairs, with a mean error of 47% of the mean difference. The measurements have errors too, and those of different laboratories sometimes differ severalfold. On the 67 that all three have, the median errors are 25% in r²SCAN+rVV10, 26% in PBEsol and 19% in RPBE.", "Against 26 measured adsorption energies of metal atoms, nearly all on metals, r²SCAN+rVV10's median error is 26% (0.53 eV; always guessing the measured median gives 15%), and it binds too strongly in 21. That misses our mark of 10%.", "A harder search from other starts, begun on another potential, was made for 24 random cases of this sort. It changed none of 31 barriers by over 0.03 eV, and 2 more had a value in only one of the searches. Rearranged structures are only met by chance, and it met one over 0.1 eV below the usual search's lowest in 1 of those cases. In one its lowest site was 1.6 eV (20%) higher.", "In 15 random cases on flat metals, two more layers with a finer k-mesh and more vacuum changed barriers by a mean of 0.01 eV (2% of their mean size) and at most 0.03 eV, and adsorption energies by a mean of 0.04 eV (1% or less of their mean size) and at most 0.14 eV. In 1 case the larger cell gave no barrier. In one more the two cells' lowest sites were unlike structures, 2.8 eV apart.", "In 11 random cases on flat metals, a wider cell changed barriers by a mean of 0.01 eV (3% of their mean size) and at most 0.07 eV, and adsorption energies by a mean of 0.04 eV (1% of their mean size) and at most 0.11 eV. In one more the two cells' lowest sites were unlike structures, 1.1 eV apart."], "meanings": "An adsorption energy is from the clean slab and the free atom, and is negative where the atom binds. A barrier for hopping is the highest saddle on the lowest route that was found from the adatom's lowest site to a copy of it, less that site's energy. A structure counts as rearranged, and not as a site, if an atom of the slab has left its place, or if the adatom lies over 2 Å below where it would touch the slab from above (by covalent radii).", "energies_eV": {"barrier for hopping, in the easiest direction": {"r²SCAN+rVV10": 0.087, "PBEsol": 0.093, "RPBE": 0.071}, "adsorption energy": {"r²SCAN+rVV10": -3.127, "PBEsol": -3.064, "RPBE": -2.25}}, "agreement_between_methods": ["The barrier for hopping spans 0.022 eV among these 3 methods, or 26% of their mean size.", "The adsorption energy spans 0.877 eV among these 3 methods, or 31% of their mean size.", "They agree on the sign of each energy that more than one of them gives."], "rates_per_second": {"about": "At 25, 100, 250 and 400 °C, for crossing one copy of that saddle from the site that its barrier counts from, by transition-state theory with no tunnelling or recrossing. Every method takes r²SCAN+rVV10's prefactors, which treat the adatom alone, on a held slab, as a quantum harmonic oscillator. The prefactors haven't been checked against measurements, and an error of 0.1 eV in a barrier changes a rate 49-fold at 25 °C and 5.6-fold at 400 °C.", "hopping, in the easiest direction": {"prefactor": "1.2e12, 1.2e12, 1.2e12, 1.2e12 (from vibrations of 1.6, 1.6 and 4.3 THz at the site, and 2.1 and 4.3 THz across the saddle)", "note": "The barrier is under 3 kT from 25 °C in RPBE, and from 100 °C in r²SCAN+rVV10 and PBEsol. The motion is then no longer by separate hops, and the rate is only a scale.", "r²SCAN+rVV10": "4.0e10, 7.9e10, 1.7e11, 2.6e11", "PBEsol": "3.2e10, 6.6e10, 1.5e11, 2.4e11", "RPBE": "7.5e10, 1.3e11, 2.4e11, 3.5e11", "fastest_over_slowest": "2.4, 2, 1.6, 1.5"}}, "routes_in_r²SCAN+rVV10": {"barrier for hopping, in the easiest direction": "Routes of this height span the whole plane. On the corrected potential one of them has 2 moves, of 1.6 and 1.6 Å, and advances by (1.4, 2.4) Å."}, "sites_and_saddles_in_r²SCAN+rVV10": {"lowest site": {"place": "an fcc hollow (above no atom of the second layer)", "nearest_neighbours_A": "3 Os at 2.75", "height_over_the_clean_slab's_outermost_atom_A": 2.24, "most_displaced_atom_of_the_slab": "Os, by 0.02 Å", "adatom's_Bader_charge_e": 0.13, "adatom's_Hirshfeld_moment_muB": 0.0, "change_in_the_work_function_eV": -0.66, "atoms_around_the_adatom_A": "Ag 0.00 0.00 0.00; Os 1.39 0.80 -2.24; Os -1.39 0.80 -2.24; Os 0.00 -1.60 -2.24; Os -2.73 -1.58 -2.24; Os 0.00 3.16 -2.24; Os 2.73 -1.58 -2.24"}, "saddle of the hop": {"energy_over_the_lowest_site_eV": 0.087, "place": "a bridge", "nearest_neighbours_A": "2 Os at 2.68", "height_over_the_clean_slab's_outermost_atom_A": 2.27, "most_displaced_atom_of_the_slab": "Os, by 0.03 Å", "adatom's_Bader_charge_e": 0.14, "adatom's_Hirshfeld_moment_muB": 0.0, "change_in_the_work_function_eV": -0.67, "adatom's_rough_share_of_the_motion_along_the_path": 1.0, "atoms_around_the_adatom_A": "Ag 0.00 0.00 0.00; Os -1.40 0.00 -2.28; Os 1.40 0.00 -2.28; Os 0.00 2.36 -2.26; Os 0.00 -2.37 -2.26; Os -2.74 2.37 -2.28; Os 2.74 2.37 -2.28; Os -2.74 -2.37 -2.28; Os 2.74 -2.37 -2.28"}, "other site 1": {"energy_over_the_lowest_site_eV": 0.002, "place": "an hcp hollow (above an atom of the second layer)", "nearest_neighbours_A": "3 Os at 2.75", "height_over_the_clean_slab's_outermost_atom_A": 2.24, "most_displaced_atom_of_the_slab": "Os, by 0.03 Å", "adatom's_Bader_charge_e": 0.13, "adatom's_Hirshfeld_moment_muB": 0.0, "change_in_the_work_function_eV": -0.65, "atoms_around_the_adatom_A": "Ag 0.00 0.00 0.00; Os 0.00 1.60 -2.23; Os -1.39 -0.80 -2.23; Os 1.39 -0.80 -2.23; Os 2.74 1.58 -2.23; Os -2.74 1.58 -2.23; Os 0.00 -3.16 -2.23"}}, "clean_surface": {"work_function_eV": {"r²SCAN+rVV10": 5.48, "PBEsol": 5.47, "RPBE": 5.2}, "top_layer's_d_band_centre_from_the_Fermi_level_eV": {"r²SCAN+rVV10": {"Os": -1.7}}}, "free_atom": {"moment_muB": {"r²SCAN+rVV10": 1.0, "PBEsol": 1.0, "RPBE": 1.0}}, "run_times": ["r²SCAN+rVV10 relaxation of a bulk metal in the DFT code (2 atoms): 18 s on 8 vCPUs (AMD EPYC).", "r²SCAN+rVV10 relaxation of a clean slab (64 atoms): 483 s on 16 vCPUs (AMD EPYC).", "search for sites and paths on the learned potential PET-MAD-S v1.6.0 (65 atoms): 107 s on 8 vCPUs (Intel Xeon).", "r²SCAN+rVV10 single points that steer the search in the DFT code, 2 runs (65 atoms): 11 to 19 s each on one H100.", "search for sites and paths on the learned potential PET-MAD-S v1.6.0, corrected to the DFT points so far, 2 runs (65 atoms): 123 to 168 s each on 8 vCPUs (AMD EPYC, Intel Xeon).", "r²SCAN+rVV10 points that settle a minimum, and its search for lower states, in the DFT code, 2 runs (65 atoms): 47 to 71 s each on one H100.", "r²SCAN+rVV10 points that settle a saddle, and its search for lower states, in the DFT code (65 atoms): 120 s on one H100.", "r²SCAN+rVV10 single point of a clean slab, with the search for lower states, in the DFT code (64 atoms): 1,715 s on 16 vCPUs (Intel Xeon).", "r²SCAN+rVV10 states of a free atom in the DFT code (1 atoms): 38 s on 8 vCPUs (AMD EPYC).", "r²SCAN+rVV10 single points for the adatom's vibrations in the DFT code, 2 runs (65 atoms): 23 to 27 s each on one H100.", "PBEsol relaxation of a bulk metal in the DFT code (2 atoms): 9 s on 8 vCPUs (AMD EPYC).", "PBEsol relaxation of a clean slab, 2 runs (64 atoms): 23 to 319 s each on 16 vCPUs (AMD EPYC).", "PBEsol single point of a clean slab, with the search for lower states, in the DFT code (64 atoms): 318 s on 16 vCPUs (AMD EPYC).", "PBEsol states of a free atom in the DFT code (1 atoms): 9 s on 8 vCPUs (AMD EPYC).", "PBEsol points that settle a minimum, and its search for lower states, in the DFT code, 2 runs (65 atoms): 28 to 34 s each on one H100.", "PBEsol points that settle a saddle, and its search for lower states, in the DFT code (65 atoms): 31 s on one H100.", "RPBE relaxation of a bulk metal in the DFT code (2 atoms): 9 s on 8 vCPUs (AMD EPYC).", "RPBE relaxation of a clean slab, 2 runs (64 atoms): 32 to 323 s each on 16 vCPUs (AMD EPYC).", "RPBE single point of a clean slab, with the search for lower states, in the DFT code (64 atoms): 361 s on 16 vCPUs (AMD EPYC).", "RPBE states of a free atom in the DFT code (1 atoms): 10 s on 8 vCPUs (AMD EPYC).", "RPBE points that settle a minimum, and its search for lower states, in the DFT code, 2 runs (65 atoms): 26 to 35 s each on one H100.", "RPBE points that settle a saddle, and its search for lower states, in the DFT code (65 atoms): 34 s on one H100."]}